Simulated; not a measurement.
{"formula": "SrCoAl6", "space_group": "P4/mmm", "property": "optical response and colour of a metal", "method": {"name": "r²SCAN", "program": "dft", "known_error": "In our tests on 21 metals, its reflectance near 633 nm missed the measured one by 4 percentage points in the median, but by 19 to 28 in copper, TiN and AuAl₂, and in an earlier test by 38 in VN."}, "notes": ["The spectrum is that of independent particles, without local fields or spin–orbit coupling. The free electrons' damping isn't calculated, but taken as 0.1 eV. The transitions between bands are smeared by 0.1 eV, and their lifetimes, which would smooth peaks and dips, are left out.", "A reflectance is a flat surface's at normal incidence, and the colour is that of its mirror reflection in daylight. They and ε are means over polarisations. The film is free-standing and has that mean ε, and the sunlight is AM1.5G. The sphere is far smaller than the wavelength, and a value for a range is a mean over photon energy. The dip is the lowest clear local minimum from 390 to 750 nm, and its place is only rough.", "The lowest plasmon is taken as the first energy at which ε₁ rises through zero with an ε₂ under 2, or under 5 if that zero is sharp. The strongest peak of energy loss can lie far higher. Over 8 eV ε₁ often grazes zero, so the plasmon can be many eV wide, and another zero could have counted. Its energy hasn't been tested against measurement.", "The remaining notes are on the crystal's structure and ground state.", "r²SCAN puts the magnetic metals Cr, Fe and Co too low in energy beside many of their compounds, so one that has been made can seem unstable, most of all where that element is among its competing phases."], "values": {"unscreened_plasma_energy_of_free_electrons_eV": 4.86, "least_unscreened_plasma_energy_over_polarisations_eV": 3.83, "polarisation_of_plasmon_and_onset": "across c", "lowest_plasmon_eV": 14.35, "interband_onset_eV": null, "reflectance_percent": {"450 nm": 53, "550 nm": 54, "633 nm": 50, "650 nm": 48}, "permittivity_at_633_nm": {"ε1": 6.8, "ε2": 20}, "dip_in_reflectance": {"wavelength_nm": 730, "reflectance_percent": 40}, "interband_ε2": {"0.5 eV": 82, "0.75 eV": 46, "1 eV": 23, "1.25 eV": 15, "1.5 eV": 10, "2 eV": 21, "3 eV": 17, "5 eV": 6.0}, "colour_CIELAB": {"L*": 78, "a*": -2, "b*": 1, "C*": 2}, "sunlight_absorbed_by_an_opaque_piece_percent": 40, "daylight_through_a_10_nm_film_percent": 21, "width_of_hyperbolic_range_eV": 0.0, "absorption_of_a_small_sphere_in_water_um2_per_um3": {"400 to 700 nm": 13, "700 to 1350 nm": 8.1}, "mean_interband_ε2_from_800_to_2500_nm": 32}, "structure": {"cell": {"a": 4.204, "c": 8.56}, "sites": [["Sr", "1a", 0, 0, 0], ["Co", "1b", 0, 0, 0.5], ["Al", "2h", 0.5, 0.5, 0.151], ["Al", "4i", 0, 0.5, 0.3474]], "relaxed_in": "r²SCAN", "starting_structure": "a guess, made by putting other elements into a known structure and scaling its cell"}, "ground_state": {"method": "r²SCAN", "program": "dft", "energy_above_hull_meV_per_atom": 129, "magnetic_order": "none"}, "notes_on_the_results": {"notes": ["The free electrons' plasma energy is 4.86 eV (5.3 across c and 3.8 along c). The plasmon is given for light polarised across c, where the crystal conducts best. That polarisation's ε₁ first rises through zero at 1.55 eV, but with an ε₂ of 11 that is too damped to count as a plasmon. The lowest zero that is sharp, or has little loss, is the plasmon at 14.35 eV.", "Up to 8 eV, the mean ε₂ of the transitions between bands has a local peak of 22 at 2.2 eV. For light polarised across c, the ε₂ of the transitions between bands is already over 1 at 0.3 eV, the lowest energy that is looked at, so no onset is given. A clear window, in which it stays under 1 just above the plasmon, is looked for only where the plasmon lies under 5 eV.", "At 633 nm, depending on the polarisation, it reflects 52% across c and 45% along c, a contrast of 7 points.", "Between 0.5 and 5 eV, a small sphere of it in water absorbs with its most prominent peak at 1.58 eV, where its cross-section for each volume is 15 μm² per μm³ and ε is −4.3 + 8.8i for the polarisation that absorbs most. By 5 eV that cross-section has risen further, to 73. The sphere's plasmon needs ε₁ near −3.5 and a small ε₂.", "From 2.15 eV to 2.77 eV, ε₁ is negative for one polarisation and positive for another, and that is the widest of several such stretches. But to count as hyperbolic it has to be larger in size than ε₂ in both, and no such range is 0.05 eV wide. Within that stretch it comes nearest at 2.34 eV, where ε is −1.6 + 19i across c and 1.8 + 22i along c."]}, "run_times": {"this_property": ["r²SCAN single point with independent-particle optics (8 atoms, 384 k-points, 192-point k-mesh for the optics, 79 bands, k·p interpolation between the k-points): 26 s on 4 vCPUs (AMD EPYC)."]}}